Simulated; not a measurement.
{"title": "Selective deposition: Ru(tmm)(CO)₃ [tricarbonyl(trimethylenemethane)ruthenium] on a layer of the inhibitor SiMe₃(NMe₂) [(dimethylamino)trimethylsilane] on amorphous Si₂N₂O with 1.7 NH₂, 3.4 OH and 3.4 NH per nm²", "layer": {"each_molecule_binds_by": "SiMe₃(NMe₂) + H* → SiC₃H₉* + C₂H₇N", "molecules_in_the_full_cell": 3, "molecules_per_nm2": 2.5, "note": "The layer is taken as given here, whether or not it would form and last at a process's temperature."}, "notation": "A star marks what is bound to the surface, and an inhibitor's group is written as its formula in square brackets.", "series": [{"series": "Selective deposition: Ru(tmm)(CO)₃ [tricarbonyl(trimethylenemethane)ruthenium] on a layer of SiMe₃(NMe₂) [(dimethylamino)trimethylsilane] on each surface", "what_changes": "the surface"}, {"series": "Selective deposition: each precursor on a layer of SiMe₃(NMe₂) [(dimethylamino)trimethylsilane] on amorphous Si₂N₂O with 1.7 NH₂, 3.4 OH and 3.4 NH per nm²", "what_changes": "the precursor"}, {"series": "Selective deposition: Ru(tmm)(CO)₃ [tricarbonyl(trimethylenemethane)ruthenium] on a layer of each inhibitor on amorphous Si₂N₂O with 1.7 NH₂, 3.4 OH and 3.4 NH per nm²", "what_changes": "the inhibitor"}], "method": {"slab": "The slab was cut from a glass that learned NEP potentials quenched from the melt, and that r²SCAN+rVV10 relaxed to zero stress. Its lower part is held, and the cut bonds there are capped with H. The learned PET-MAD-S 1.6 annealed both the glass and the slab's top, and r²SCAN+rVV10 then chose among several forms. Learned potentials proposed the layer's packing. For this record DFT relaxed all but the 43 held atoms of the slab's 151 (Si₃₈C₉H₄₈N₃₈O₁₈), in a periodic cell of 10.92 by 10.79 Å at 90° (1.18 nm²) that is 32.5 Å high. Those atoms and that height are the full layer's.", "dft": "Plane-wave PAW DFT, with a cutoff of 540 eV (around which the plane waves fade out), the Γ point alone, Gaussian smearing of 0.01 eV and a dipole correction. Each gas is one molecule in a box, at the same cutoff. Structures were converged on r²SCAN+rVV10's own forces, to 0.05 eV/Å, or at worst 0.1, unless a doubt says otherwise, by our optimiser, in which a learned potential only chooses the next point. Each energy is then a single point with a search for lower electronic states, magnetic ones included. The values in HSE06-D3(BJ), optB88-vdW, rev-vdW-DF2 and ωB97M-V are such single points on r²SCAN+rVV10's structures, and not those methods' own minima or saddles.", "search": "The structures were proposed by the potential PET-MAD (PET-MAD-S 1.6, learned from r²SCAN without spin), with D3(BJ) added. For binding, the whole precursor was dropped on the layer from up to 32 starts, and the lowest were briefly annealed with the layer. A reaction's own start counts as bound too, unless the potential's way in to it has a hump that would hinder it. A lower start behind such a hump is noted, or listed as a reaction if it binds by over 1.8 eV. Each search's energies count from the lowest, in DFT, of a few forms of the layer alone, among them any lower one that it had itself made. These reactions were searched, unless a note says otherwise: the sort that is fastest on the clean face and up to two others, at the roomiest places that the layer leaves, and the likeliest of a few sorts of attack on the inhibitor. For each, the precursor was lowered into the layer from up to 32 starts, held with its bonds half made, and annealed. The lowest structures were climbed to saddles, or scanned along those bonds. Where the top was low, the precursor was also drawn back out by stages, to look for a higher point on its way in. DFT then converged the best path's top and its products, but didn't follow the path between them. A saddle has a negative curvature in DFT along the reacting bonds, and may have soft unstable motions besides. Where none was reached, the top is a structure that springs held, without the springs' energy, which can lie above or below the true saddle. Where the way in has a top too, the values are for the one whose free energy at 500 K is estimated to be higher, and each rate takes whichever is higher by its own method and temperature. A second learned potential also annealed some of the best structures, and its structure is used where DFT found that clearly lower. A lower pose or path, or another reaction altogether, may exist.", "states": "All of these are r²SCAN+rVV10's, unless a key names another method. An atom's number is its place in the cell, and a bonded neighbour is any atom within about 1.3 times the sum of the covalent radii, which at a saddle can be a mere contact. Energies count from the surface before the step, with any arriving gas far away. A slab's gap and edges are those of the whole thin slab at its k-points, surface states and underside included, so they aren't the material's own. The dipole is the whole cell's, and is positive where its positive end is on top. The room above a site is the mean distance to the inhibitors' nearest heavy atom from points 1.5, 3 and 4.5 Å above it, each counted up to 6 Å. Positions are those of the precursor and the atoms that hold it, with the vacuum along +z.", "rates": "Rates are by transition-state theory, from each named method's energies on r²SCAN+rVV10's structures, with a value for each temperature. The spread is the range of the methods' logarithms. rev-vdW-DF2 and optB88-vdW are close kin, so their agreement shows little. Gases are ideal, with their translation, rigid rotation, symmetry number and spin. Estimated vibrations come from a rule of ours, which turns a gas's rigid motions into soft vibrations and is fitted to calculated ones, so their prefactors are only typical ones. On 919 calculated states, most of them outside that fit, it misses the free energy's thermal part by 12% on average (about 13-fold in a rate at 280 °C), and by far more with bulky ligands, so it's shifted to match a like calculated state where there is one. For a bulky precursor that is bonded or reacting on an insulator's layer, that shift instead comes from fits of ours to how tightly its structure is held, made on about 4,000 calculated states. With each face left out in turn, they miss those states' thermal part by 5% on average (about threefold in a rate at 250 °C). They're less sure in the most crowded states, and at a top that is no saddle. Every site is taken to cover 0.2 nm², to match the calculated one, to ignore its neighbours and to trap each molecule that strikes it while it's empty. Desorption follows from that by detailed balance. “At once” marks a constant over kT/h, about 10¹³ s⁻¹, where this theory fails and no spread is given. A reaction's rate is how fast an unreacted site is converted for good, if that were its only reaction. A product can fall back until its by-product leaves, or until a further step uses it up, which is assumed to take a second. Only the time that a site spends unreacted is counted, so a rate can exceed that step's. The rate includes the wait for a molecule, so it can't exceed the collisions, and methods that all reach that limit may still differ on the barrier. Tunnelling, other conformers and a weakly bound molecule's free gliding are left out, so the spread isn't the whole error. These are single steps on an ideal face, and not rates of growth."}, "known_errors": ["This method's transition states missed our check against measurements: r²SCAN+rVV10 put 18 of 19, mostly of small molecules on silicon and metals, lower against the gas than experiments do, and was off by 0.38 eV on average (76% of their mean size, or 3.7 decades in a rate at 250 °C), and rev-vdW-DF2 by 0.30 eV (59%). A second check judged r²SCAN+rVV10's mean errors by pass marks that we fixed beforehand. Its measurements are mostly of small molecules, and its desorptions mostly of weakly bound ones, near 200 K. The 55 free-energy barriers to desorption from metals were 22% off, mostly too high, which passes, but is no better than guessing one value for all (rev-vdW-DF2 was 30% off, mostly too low, and misses). Without Au and Ag r²SCAN+rVV10's error is 32%, which would miss. The 31 on bare oxides and graphite were 18% off, which passes (rev-vdW-DF2 was 29% off, and misses). The 20 prefactors of desorption were 1.5 decades off, mostly too high, which only just passes, but is no better than guessing one value for all. The 16 free-energy barriers to a first reaction on metals were 26% off, mostly too low, which misses (rev-vdW-DF2 was 26% off, mostly too low, and misses). The 14 free-energy barriers to a layer's decomposition on metals were 51% off, mostly too high, which misses, and is no better than guessing one value for all (rev-vdW-DF2 was 50% off, and misses). The worst was four times too high, in a perfect layer that left its fragments no free site, and 3 more layers gave no value. The 10 chances that a precursor reacts at a collision were 4.2 decades off, too high in 8, which misses, and is no better than guessing one value for all (rev-vdW-DF2 was 4.0 decades off, too high in 8, and misses). About half of those references are our estimates from the dose that saturates a face, whereas the calculation is for its best site. The 12 chances that H₂ or CH₄ reacts at a collision with a metal were 1.6 decades off, too high in 12, which passes (rev-vdW-DF2 was 1.0 decades off, too high in 10, and passes). The 43 full layers' densities were 27% off, which misses. On metals the outcome was right for 42 of 43 molecules that react on heating, and 18 of 27 that leave whole, which misses. Another 5 of its slowest cases hadn't ended. No rate was checked for a precursor of Mo, Ru or Hf, on a native oxide, or for any precursor on a layer.", "The layer is one packing in a small periodic cell, on an ideal slab, and a missing molecule repeats in every cell. A real layer has a range of gaps, and boundaries and dirt, and can spread aside to make room. A co-reactant can also change it, as by hydrolysing a silane's remaining ligands. So these numbers don't say whether a real film grows. No barrier in a layer has been checked against a measurement.", "Forty cases on layers were searched again, from another seed and with twice the effort. In r²SCAN+rVV10, 76 bound states moved by 0.06 eV on average (5% of the binding), and three were lower by 0.2 to 0.9 eV. 126 reactions' tops moved by 0.15 eV (13% of their mean distance from the gas's level): 12 were lower by 0.2 to 1.3 eV, and 14 higher by 0.2 to 1.0. So the fastest rate at 250 °C moved over a hundredfold on 17 of 75 faces. Both searches share their potentials and their rules for sites, and can miss the same path.", "Outside the rates, energies are electronic ones, extrapolated to no smearing, with no zero-point, thermal or entropy terms and no spin–orbit coupling. They hold for this slab and coverage, and the slab's size wasn't varied for this case.", "These are calculated steps on ideal slabs, and no forecast of whether or where a film grows, even where the methods agree. A rule that we built on such steps called 22 of 50 published cases of selective deposition rightly (44%), where always saying “no selectivity” gets 25.", "The Si₂N₂O slab isn't in its lowest form. The values here count from the slab as it was prepared, unless they say otherwise."], "doubts": ["This is one patch of 1.2 nm² of one glass, whose sites differ from each other and from other patches'. Its top has tetrahedra that share an edge, which may be unusually reactive."], "on_the_full_layer": {"doubts": ["Some of these results are doubtful; see the notes after them."], "the_layer_alone": {"room_above_the_roomiest_site_Å": 3.2, "gap_eV": {"r²SCAN+rVV10": 4.32, "HSE06-D3(BJ)": 4.91}, "band_edges_from_the_vacuum_eV": {"r²SCAN+rVV10": {"highest_filled": -4.98, "lowest_empty": -0.66}, "HSE06-D3(BJ)": {"highest_filled": -5.62, "lowest_empty": -0.7}}, "dipole_e_Å": 0.29}, "binding": {"value": {"quantity": "adsorption energy of the whole precursor, which is negative where it binds", "eV": {"r²SCAN+rVV10": -0.48, "HSE06-D3(BJ)": -0.46, "optB88-vdW": -0.6, "rev-vdW-DF2": -0.36, "ωB97M-V": -0.56}, "agreement": "The slab's 5 methods with dispersion agree on the sign, and span 0.24 eV, or 50% of r²SCAN+rVV10's value."}, "held_by": "no bond or hydrogen bond, going by distances", "shortest_distances_Å": {"its O to an inhibitor's H": 2.47}, "height_of_its_Ru_above_the_undisturbed_layer's_highest_heavy_atom_Å": 1.9, "bader_charge_of_the_bound_molecule_e": -0.02}, "reactions": [{"sort": "addition of the face's O–H to its tmm ligand and its Ru", "equation": "O–H* + Ru(tmm)(CO)₃ → O–Ru(CO)₃(tmm·H)*"}, {"sort": "loss of its CO to the gas", "equation": "Ru(tmm)(CO)₃ → Ru(tmm)(CO)₂* + CO"}], "not_searched": ["No attack on the inhibitor was searched, since none of the usual sorts suits it and this precursor.", "The clean face's reaction Ru(tmm)(CO)₃ → RuC₇H₆O₃*, with new covalent bonds wasn't searched here.", "The clean face's reaction N–H* + Ru(tmm)(CO)₃ → N–Ru(CO)₃(tmm·H)* wasn't searched here."], "rates": {"celsius": [150, 250, 350], "gas_pressure_Pa": 10, "log10_collisions_with_a_site_per_second": [4.2, 4.2, 4.1], "the_whole_molecule": {"vibrations": "estimated", "entropy_of_adsorption_J_per_mol_K_at_250_C_and_1_bar": -184, "desorption": {"log10_rate_constant_per_second": {"r²SCAN+rVV10": ["at once", "at once", "at once"], "rev-vdW-DF2": ["at once", "at once", "at once"], "optB88-vdW": [11.7, 12.8, "at once"], "HSE06-D3(BJ)": ["at once", "at once", "at once"], "ωB97M-V": [12.3, "at once", "at once"]}}, "log10_share_of_sites_taken_if_it_did_not_react": {"r²SCAN+rVV10": [-8.9, -9.8, -10.4], "rev-vdW-DF2": [-10.4, -11.0, -11.4], "optB88-vdW": [-7.5, -8.7, -9.4], "HSE06-D3(BJ)": [-9.1, -10.0, -10.6], "ωB97M-V": [-8.0, -9.1, -9.8], "spread": [2.9, 2.3, 2.0]}}, "reactions": [{"equation": "O–H* + Ru(tmm)(CO)₃ → O–Ru(CO)₃(tmm·H)*"}, {"equation": "Ru(tmm)(CO)₃ → Ru(tmm)(CO)₂* + CO"}]}, "notes_on_the_results": {"doubts": ["D3's coefficients for Ru switch near these structures, by a step of about 0.12 eV for each such atom, so HSE06-D3(BJ)'s values are less sure."]}}, "on_the_layer_with_one_molecule_missing": {"the_layer_alone": {"room_above_the_roomiest_site_Å": 4.0, "gap_eV": {"r²SCAN+rVV10": 4.28, "HSE06-D3(BJ)": 4.89}, "band_edges_from_the_vacuum_eV": {"r²SCAN+rVV10": {"highest_filled": -5.0, "lowest_empty": -0.72}, "HSE06-D3(BJ)": {"highest_filled": -5.64, "lowest_empty": -0.75}}, "dipole_e_Å": 0.28}, "binding": {"value": {"quantity": "adsorption energy of the whole precursor, which is negative where it binds", "eV": {"r²SCAN+rVV10": -0.63, "HSE06-D3(BJ)": -0.64, "optB88-vdW": -0.79, "rev-vdW-DF2": -0.49, "ωB97M-V": -0.69}, "agreement": "The slab's 5 methods with dispersion agree on the sign, and span 0.30 eV, or 48% of r²SCAN+rVV10's value."}, "held_by": "no bond or hydrogen bond, going by distances", "shortest_distances_Å": {"its O to the face's H": 2.46}, "height_of_its_Ru_above_the_undisturbed_layer's_highest_heavy_atom_Å": 0.8, "bader_charge_of_the_bound_molecule_e": -0.03}, "reactions": [{"sort": "addition of the face's O–H to its tmm ligand and its Ru", "equation": "O–H* + Ru(tmm)(CO)₃ → O–Ru(CO)₃(tmm·H)*"}, {"sort": "loss of its CO to the gas", "equation": "Ru(tmm)(CO)₃ → Ru(tmm)(CO)₂* + CO", "outcome": "DFT converged a saddle, which in the learned potential leads from the whole precursor to the products. On the way in between the inhibitors, the potential found no hump that lay above both its own top of the reaction and a level 1.1 eV under the gas.", "values": [{"quantity": "energy of the saddle, from the layer and the gas apart", "eV": {"r²SCAN+rVV10": 1.28, "HSE06-D3(BJ)": 1.25, "optB88-vdW": 1.01, "rev-vdW-DF2": 1.41, "ωB97M-V": 0.99}, "agreement": "The slab's 5 methods with dispersion agree on the sign, and span 0.42 eV, or 33% of r²SCAN+rVV10's value."}, {"quantity": "barrier, from the bound precursor to the saddle", "eV": {"r²SCAN+rVV10": 1.91, "HSE06-D3(BJ)": 1.88, "optB88-vdW": 1.8, "rev-vdW-DF2": 1.9, "ωB97M-V": 1.68}, "agreement": "The slab's 5 methods with dispersion span 0.23 eV, or 12% of r²SCAN+rVV10's value."}, {"quantity": "that top less the same reaction's on the clean face, each from its own reactants apart, in its own cell and at its own best site, which needn't be the same one", "eV": {"r²SCAN+rVV10": 0.32, "HSE06-D3(BJ)": 0.29, "optB88-vdW": 0.28, "rev-vdW-DF2": 0.37, "ωB97M-V": 0.1}, "agreement": "The slab's 5 methods with dispersion agree on the sign, and span 0.27 eV, or 84% of r²SCAN+rVV10's value."}, {"quantity": "reaction energy with all the products on the surface, from the layer and the gas apart", "eV": {"r²SCAN+rVV10": 0.72, "HSE06-D3(BJ)": 0.66, "optB88-vdW": 0.52, "rev-vdW-DF2": 0.94, "ωB97M-V": 0.34}, "agreement": "The slab's 5 methods with dispersion agree on the sign, and span 0.60 eV, or 83% of r²SCAN+rVV10's value."}, {"quantity": "reaction energy with its last product in the gas, from the layer and the gas apart", "eV": {"r²SCAN+rVV10": 1.01, "HSE06-D3(BJ)": 0.95, "optB88-vdW": 0.88, "rev-vdW-DF2": 1.18, "ωB97M-V": 0.64}, "agreement": "The slab's 5 methods with dispersion agree on the sign, and span 0.54 eV, or 53% of r²SCAN+rVV10's value."}], "states": [{"state": "the reaction's top", "energy_eV": 1.28, "lengths_Å": {"Ru140–N106": 3.22, "Ru140–C153": 3.1}, "height_of_its_Ru_above_the_undisturbed_layer's_highest_heavy_atom_Å": 0.1, "bonded_neighbours_Å": {"N106": "H107 1.01, H108 1.01, Si76 1.71", "Ru140": "C151 1.88, C155 1.89, C142 2.07, C143 2.13, C141 2.27, C144 2.28", "C153": "O154 1.13"}, "bader_charges_e": {"N106": -1.58, "Ru140": 0.83, "C153": 1.16}, "gap_eV": {"r²SCAN+rVV10": 2.47, "HSE06-D3(BJ)": 3.51}, "dipole_e_Å": 0.01}, {"state": "the products on the surface", "energy_eV": 0.72, "lengths_Å": {"Ru140–N106": 2.36, "Ru140–C153": 5.66}, "height_of_its_Ru_above_the_undisturbed_layer's_highest_heavy_atom_Å": -0.6, "bonded_neighbours_Å": {"N106": "H108 1.02, H107 1.02, Si76 1.76, Ru140 2.36", "Ru140": "C151 1.87, C155 1.88, C142 2.07, C143 2.16, C141 2.25, C144 2.26, N106 2.36", "C153": "O154 1.13"}, "bader_charges_e": {"N106": -1.54, "Ru140": 0.89, "C153": 1.21}, "gap_eV": {"r²SCAN+rVV10": 3.68, "HSE06-D3(BJ)": 4.76}, "dipole_e_Å": -0.33}, {"state": "the surface without what leaves", "energy_eV": 1.01, "lengths_Å": {"Ru140–N106": 2.36}, "height_of_its_Ru_above_the_undisturbed_layer's_highest_heavy_atom_Å": -0.7, "bonded_neighbours_Å": {"N106": "H108 1.02, H107 1.02, Si76 1.76, Ru140 2.36", "Ru140": "C151 1.87, C155 1.88, C142 2.07, C143 2.16, C141 2.25, C144 2.26, N106 2.36"}, "bader_charges_e": {"N106": -1.54, "Ru140": 0.89}, "gap_eV": {"r²SCAN+rVV10": 3.95, "HSE06-D3(BJ)": 4.88}, "dipole_e_Å": -0.3}], "positions_Å": {"the reaction's top": "Si76 7.73 5.05 15.01; N106 8.25 5.22 16.63; H107 9.04 5.83 16.78; H108 8.34 4.37 17.17; Ru140 8.00 6.69 19.49; C141 9.75 5.67 20.50; C142 9.94 7.03 20.14; C143 9.06 7.92 20.86; C144 10.06 7.33 18.76; H145 10.22 4.90 19.89; H146 9.57 5.41 21.53; H147 9.05 8.97 20.60; H148 8.85 7.70 21.90; H149 10.11 8.36 18.43; H150 10.54 6.61 18.10; C151 6.65 6.15 20.67; O152 5.87 5.88 21.48; C153 7.74 3.61 19.63; O154 7.69 3.05 20.61; C155 6.90 8.07 18.79; O156 6.23 8.97 18.56"}}], "not_searched": ["No attack on the inhibitor was searched, since none of the usual sorts suits it and this precursor.", "The clean face's reaction Ru(tmm)(CO)₃ → RuC₇H₆O₃*, with new covalent bonds wasn't searched here.", "The clean face's reaction N–H* + Ru(tmm)(CO)₃ → N–Ru(CO)₃(tmm·H)* wasn't searched here."], "rates": {"celsius": [150, 250, 350], "gas_pressure_Pa": 10, "log10_collisions_with_a_site_per_second": [4.2, 4.2, 4.1], "the_whole_molecule": {"vibrations": "estimated", "entropy_of_adsorption_J_per_mol_K_at_250_C_and_1_bar": -184, "desorption": {"log10_prefactor_per_second_at_250_C": 17.6, "arrhenius_activation_energy_eV_at_250_C": {"r²SCAN+rVV10": 0.52, "optB88-vdW": 0.68, "HSE06-D3(BJ)": 0.53, "ωB97M-V": 0.58}, "log10_rate_constant_per_second": {"r²SCAN+rVV10": [11.4, 12.6, "at once"], "rev-vdW-DF2": ["at once", "at once", "at once"], "optB88-vdW": [9.5, 11.1, 12.1], "HSE06-D3(BJ)": [11.3, 12.5, "at once"], "ωB97M-V": [10.6, 12.0, 12.9]}}, "log10_share_of_sites_taken_if_it_did_not_react": {"r²SCAN+rVV10": [-7.2, -8.4, -9.2], "rev-vdW-DF2": [-8.8, -9.7, -10.3], "optB88-vdW": [-5.3, -6.9, -7.9], "HSE06-D3(BJ)": [-7.0, -8.3, -9.1], "ωB97M-V": [-6.4, -7.8, -8.7], "spread": [3.5, 2.8, 2.4]}}, "reactions": [{"equation": "O–H* + Ru(tmm)(CO)₃ → O–Ru(CO)₃(tmm·H)*"}, {"equation": "Ru(tmm)(CO)₃ → Ru(tmm)(CO)₂* + CO", "vibrations": "estimated", "over_its_transition_state_from_the_bound_molecule": {"log10_prefactor_per_second_at_250_C": 13.0, "arrhenius_activation_energy_eV_at_250_C": {"r²SCAN+rVV10": 1.88, "rev-vdW-DF2": 1.87, "optB88-vdW": 1.77, "HSE06-D3(BJ)": 1.85, "ωB97M-V": 1.65}, "log10_rate_constant_per_second": {"r²SCAN+rVV10": [-9.3, -5.1, -2.2], "rev-vdW-DF2": [-9.2, -5.0, -2.1], "optB88-vdW": [-8.1, -4.0, -1.3], "HSE06-D3(BJ)": [-9.1, -4.8, -2.0], "ωB97M-V": [-6.6, -2.8, -0.3], "spread": [2.7, 2.3, 1.9]}}, "log10_reverse_rate_constant_per_second": {"r²SCAN+rVV10": [6.4, 7.7, 8.5], "rev-vdW-DF2": [7.6, 8.6, 9.3], "optB88-vdW": [7.3, 8.4, 9.1], "HSE06-D3(BJ)": [6.1, 7.4, 8.3], "ωB97M-V": [5.5, 6.9, 7.9], "spread": [2.1, 1.7, 1.4]}, "desorption_of_its_by_product": {"log10_rate_constant_per_second": {"r²SCAN+rVV10": [12.9, "at once", "at once"], "rev-vdW-DF2": ["at once", "at once", "at once"], "optB88-vdW": [12.1, 12.7, "at once"], "HSE06-D3(BJ)": [12.9, "at once", "at once"], "ωB97M-V": [12.8, "at once", "at once"]}}, "log10_chance_that_a_colliding_molecule_reacts_before_it_leaves": {"r²SCAN+rVV10": [-20.7, -17.6, -15.5], "rev-vdW-DF2": [-22.2, -18.9, -16.6], "optB88-vdW": [-17.6, -15.1, -13.4], "HSE06-D3(BJ)": [-20.3, -17.3, -15.3], "ωB97M-V": [-17.2, -14.8, -13.2], "spread": [5.0, 4.1, 3.4]}, "log10_rate_per_site_per_second_if_it_were_the_only_reaction": {"r²SCAN+rVV10": [-16.5, -13.5, -11.4], "rev-vdW-DF2": [-18.0, -14.7, -12.4], "optB88-vdW": [-13.3, -10.9, -9.2], "HSE06-D3(BJ)": [-16.1, -13.2, -11.1], "ωB97M-V": [-13.0, -10.7, -9.0], "spread": [5.0, 4.0, 3.4]}}]}}, "run_times": ["annealing of the layer with the learned potential PET-MAD and D3(BJ), 2 runs (139 to 151 atoms): 386 to 446 s each on 16 vCPUs (AMD EPYC).", "search for the precursor's poses on the layer with the learned potential PET-MAD and D3(BJ), 2 runs (156 to 168 atoms): 602 to 644 s each on 16 vCPUs (Intel Xeon).", "search for the precursor's reaction in the layer with the learned potential PET-MAD and D3(BJ), 4 runs (156 to 168 atoms): 2,472 to 7,167 s each on 16 vCPUs (AMD EPYC, Intel Xeon).", "r²SCAN+rVV10 relaxation of a molecule in the DFT code, with the learned potential PET-MAD choosing the steps, 2 runs (2 to 17 atoms): 14 to 42 s each on 8 vCPUs (AMD EPYC).", "r²SCAN+rVV10 single point of a molecule in the DFT code, with a search for lower electronic states, 2 runs (2 to 17 atoms): 18 to 45 s each on 8 vCPUs (AMD EPYC).", "r²SCAN+rVV10 relaxation, with the learned potential PET-MAD choosing the steps, 18 runs (139 to 168 atoms): 43 to 211 s each on 16 vCPUs (AMD EPYC, Intel Xeon).", "anneals by molecular dynamics, and relaxations with a learned potential, and not DFT, 6 runs (156 to 168 atoms): 151 to 232 s each on one shared H100.", "r²SCAN+rVV10 single point, with a search for lower electronic states, 15 runs (139 to 168 atoms): 57 to 309 s each on 16 vCPUs (AMD EPYC, Intel Xeon).", "r²SCAN+rVV10 held relaxation, with the learned potential PET-MAD choosing the steps (168 atoms): 178 s on 16 vCPUs (Intel Xeon).", "r²SCAN+rVV10 search for a saddle in the DFT code, with the learned potential PET-MAD choosing the steps, 4 runs (156 to 168 atoms): 187 to 1,734 s each on 16 vCPUs (AMD EPYC, Intel Xeon).", "rev-vdW-DF2 single point, with a search for lower electronic states, 4 runs (139 to 151 atoms): 41 to 51 s each on 16 vCPUs (AMD EPYC, Intel Xeon).", "optB88-vdW single point, with a search for lower electronic states, 4 runs (139 to 151 atoms): 35 to 91 s each on 16 vCPUs (AMD EPYC, Intel Xeon).", "HSE06-D3(BJ) single point, with a search for lower electronic states, 4 runs (139 to 151 atoms): 403 to 504 s each on 16 vCPUs (Intel Xeon).", "ωB97M-V single point, with a search for lower electronic states, 4 runs (139 to 151 atoms): 448 to 702 s each on 16 vCPUs (AMD EPYC, Intel Xeon).", "rev-vdW-DF2 single point of a molecule in the DFT code, with a search for lower electronic states, 2 runs (2 to 17 atoms): 12 to 36 s each on 8 vCPUs (AMD EPYC).", "optB88-vdW single point of a molecule in the DFT code, with a search for lower electronic states, 2 runs (2 to 17 atoms): 10 to 38 s each on 8 vCPUs (AMD EPYC).", "HSE06-D3(BJ) single point of a molecule in the DFT code, with a search for lower electronic states (17 atoms): 16 s on one H200.", "ωB97M-V single point of a molecule in the DFT code, with a search for lower electronic states (17 atoms): 24 s on one H200.", "HSE06-D3(BJ) single point of a molecule in the DFT code, with a search for lower electronic states (2 atoms): 11 s on 8 vCPUs (AMD EPYC).", "ωB97M-V single point of a molecule in the DFT code, with a search for lower electronic states (2 atoms): 28 s on 8 vCPUs (AMD EPYC).", "rev-vdW-DF2 single points on 5 structures in the DFT code, with a search for lower electronic states (168 atoms): 651 s on 16 vCPUs (Intel Xeon).", "optB88-vdW single points on 5 structures in the DFT code, with a search for lower electronic states (168 atoms): 645 s on 16 vCPUs (Intel Xeon).", "HSE06-D3(BJ) single points on 5 structures in the DFT code, with a search for lower electronic states (168 atoms): 991 s on 16 vCPUs (AMD EPYC).", "ωB97M-V single points on 5 structures in the DFT code, with a search for lower electronic states (168 atoms): 14,482 s on 16 vCPUs (Intel Xeon).", "rev-vdW-DF2 single points on 6 structures in the DFT code, with a search for lower electronic states (156 atoms): 278 s on 16 vCPUs (AMD EPYC).", "optB88-vdW single points on 6 structures in the DFT code, with a search for lower electronic states (156 atoms): 224 s on 16 vCPUs (AMD EPYC).", "HSE06-D3(BJ) single points on 6 structures in the DFT code, with a search for lower electronic states (156 atoms): 1,136 s on 16 vCPUs (AMD EPYC).", "ωB97M-V single points on 6 structures in the DFT code, with a search for lower electronic states (156 atoms): 5,004 s on 16 vCPUs (AMD EPYC)."]}